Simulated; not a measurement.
{"formula": "Co2TeSe3", "space_group": "C2/m", "property": "Bader charges", "method": {"name": "r²SCAN+rVV10, with Bader's analysis of the density", "program": "our DFT code", "known_error": "In our tests on over 100 crystals, our DFT code's and VASP's mean charges of an element differed by 0.01 e in the median, and by about 0.3 e at most, in perchlorates, where our DFT code's match a calculation with all the electrons."}, "notes": ["Sites are numbered by element in the order of the structure's list, and are given only where an element's atoms differ by 0.05 e or more.", "A Bader charge is not an oxidation state: in a salt it's usually smaller, and in an alloy it also counts how the atoms share the space.", "Our own script averages the atoms' charges, and gives any maximum of the density on a bond between two like atoms of a non-metal or metalloid to those atoms.", "Electrons between the atoms, as in an electride, count as an atom's unless the density has a maximum there.", "The values leave out spin–orbit coupling."], "structure": {"cell": {"a": 12.174, "b": 3.525, "c": 12.194, "beta": 119.51}, "sites": [["Co", "4i", 0.2438, 0, 0.1188], ["Co", "4i", 0.2486, 0, 0.614], ["Te", "4i", 0.1152, 0, 0.2286], ["Se", "4i", 0.1451, 0, 0.7384], ["Se", "4i", 0.3686, 0, 0.0201], ["Se", "4i", 0.3722, 0, 0.516]], "relaxed_in": "r²SCAN+rVV10", "starting_structure": "a calculated one from the Alexandria database"}, "values": {"mean_charges_e": {"Co": 0.42, "Te": 0.13, "Se": -0.32}, "charges_of_unlike_sites_e": {"Co1": 0.46, "Co2": 0.38}, "mean_basin_volumes_Å3": {"Co": 10.6, "Te": 25.5, "Se": 22.4}}, "ground_state": {"method": "r²SCAN+rVV10", "program": "our DFT code", "energy_above_hull_meV_per_atom": 51, "magnetic_order": "none"}, "run_times": {"this_property": ["Our DFT code, r²SCAN+rVV10 single point with Bader charges (12 atoms, 384 k-points): 26 s on 16 vCPUs (AMD EPYC)."]}}